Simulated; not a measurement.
{"formula": "K2La2SnS6", "space_group": "C2/m", "property": "Mössbauer parameters", "of": {"nucleus": "119Sn"}, "method": {"name": "r²SCAN+rVV10", "program": "dft", "known_error": "In our tests its isomer shifts missed 27 measured ones by 0.12 mm/s on average, and its splittings were typically a quarter off, and too large for tin(II)."}, "notes": ["The parameters are for atoms at rest. Velocities are for the γ ray of 23.87 keV. The splitting has the sign of eQVzz, for the excited level's tabulated quadrupole moment Q of −132 mb (Stone, IAEA, INDC(NDS)-0833, 2021).", "The isomer shift is against CaSnO₃ or SnO₂, from the density at the nucleus by a straight line that is fitted to the measured shifts of 27 sites. How well it ranks similar crystals hasn't been tested.", "Spin–orbit coupling is left out, which can move the gradients at and beside Sn. In our tests it moved some heavy elements' by next to nothing, and Bi's in Bi₂Se₃ by over half.", "The remaining notes are on the crystal's structure and ground state.", "The gap in r²SCAN+rVV10 is typically 20 to 30% too narrow, by our tests."], "values": {"sites": {"Sn": {"isomer_shift_mm_per_s": 1.08, "quadrupole_splitting_mm_per_s": 0.44, "Vzz_1e21_V_per_m2": -5.23, "asymmetry": 0.21, "Vzz_axis": "towards a neighbouring S"}}}, "structure": {"cell": {"a": 7.158, "b": 12.168, "c": 7.779, "beta": 107.86}, "sites": [["K", "4g", 0, 0.1713, 0], ["La", "4h", 0, 0.3334, 0.5], ["Sn", "2c", 0, 0, 0.5], ["S", "4i", 0.2268, 0, 0.3008], ["S", "8j", 0.2212, 0.1537, 0.7024]], "relaxed_in": "r²SCAN+rVV10", "starting_structure": "a calculated one from the Alexandria database"}, "ground_state": {"method": "r²SCAN+rVV10", "program": "dft", "energy_above_hull_meV_per_atom": 96, "magnetic_order": "none"}, "notes_on_the_results": {"notes": ["By Löwdin's projections, Sn's valence shell holds 1.16 s and 1.94 p electrons, of which the p orbital along the axis of Vzz holds 0.66 electrons, and the two across it 0.64 each on average. These counts move charge from anions to cations, so they compare only between sites with like neighbours, and to about 0.03 electron. In our tests an imbalance of under 0.2 electron followed the gradient poorly. In a few test crystals an s electron was worth about +3.6 mm/s of shift, and a p electron −0.4."]}, "run_times": {"this_property": ["r²SCAN+rVV10 single point with electric field gradients (11 atoms, 135 k-points): 10 s on 16 vCPUs (Intel Xeon).", "r²SCAN+rVV10 single point (11 atoms, 135 k-points): 7 s on 16 vCPUs (AMD EPYC).", "Together these used 4.5 vCPU-minutes."]}}